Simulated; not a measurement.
{"formula": "Ca2IrPd3As4", "space_group": "P-4m2", "property": "electric field gradients and quadrupole couplings", "method": {"name": "r²SCAN", "program": "dft", "known_error": "These runs use's own PAW data, which differ from the ground state's."}, "notes": ["The gradients are for atoms at rest. Vzz is the tensor's principal value of largest size. A coupling is the size of eQVzz/h, for the isotope's tabulated quadrupole moment Q (Stone, IAEA, INDC(NDS)-0833, 2021). A site's number counts its element's sites in the structure's order.", "Spin–orbit coupling is left out, which can move the gradients at and beside Ir. In our tests it moved some heavy elements' by next to nothing, and Bi's in Bi₂Se₃ by over half."], "caution": "Some of these results are doubtful; see the notes after them.", "values": {"sites": {"Ca": {"Vzz_1e21_V_per_m2": -0.38, "asymmetry": 0.09, "isotope": "43Ca", "quadrupole_coupling_size_MHz": 0.374, "highest_NQR_line_MHz": 0.08}, "Ir": {"Vzz_1e21_V_per_m2": -10.9, "asymmetry": 0.0, "Vzz_axis": "along c", "isotope": "191Ir", "quadrupole_coupling_size_MHz": 215, "highest_NQR_line_MHz": 108}, "Pd1": {"Vzz_1e21_V_per_m2": null}, "Pd2": {"Vzz_1e21_V_per_m2": null}, "As1": {"Vzz_1e21_V_per_m2": -11.0, "asymmetry": 0.0, "isotope": "75As", "quadrupole_coupling_size_MHz": 82.7, "highest_NQR_line_MHz": 41.4}, "As2": {"Vzz_1e21_V_per_m2": -11.2, "asymmetry": 0.0, "isotope": "75As", "quadrupole_coupling_size_MHz": 84.2, "highest_NQR_line_MHz": 42.1}, "As3": {"Vzz_1e21_V_per_m2": 2.73, "asymmetry": 0.77, "isotope": "75As", "quadrupole_coupling_size_MHz": 20.5, "highest_NQR_line_MHz": 11.2}}}, "structure": {"cell": {"a": 4.289, "c": 10.221}, "sites": [["Ca", "2g", 0, 0.5, 0.2509], ["Ir", "1a", 0, 0, 0], ["Pd", "1b", 0.5, 0.5, 0], ["Pd", "2g", 0, 0.5, 0.6333], ["As", "1c", 0.5, 0.5, 0.5], ["As", "1d", 0, 0, 0.5], ["As", "2g", 0, 0.5, 0.8703]], "relaxed_in": "r²SCAN", "starting_structure": "a calculated one from the Alexandria database"}, "ground_state": {"method": "r²SCAN", "program": "dft", "energy_above_hull_meV_per_atom": 117, "magnetic_order": "none"}, "notes_on_the_results": {"notes": ["In 10²¹ V/m², Vzz comes out as +5.02 (asymmetry 0.00) at Pd1 and −1.45 (asymmetry 0.58) at Pd2. That isn't given as a value, since it's what is left of large parts that cancel, on which our codes have disagreed.", "By Löwdin's projections in the DFT code, Ir's d orbitals hold 8.15 electrons, and dxy + dx²−y² − (dxz + dyz)/2 − dz² is −0.18, with z along the axis of Vzz. These counts move charge from anions to cations, so they compare only between sites with like neighbours, and to about 0.03 electron. A positive imbalance makes Vzz more positive, but uneven p orbitals, which aren't counted, often outweigh it.", "The gradient at Ir is less sure than the known error says.", "At Ca, As1, As2 and As3, a coarser mesh of k-points may change the gradient by up to a quarter, or by 0.04 × 10²¹ V/m² where it is small."]}, "run_times": {"this_property": ["r²SCAN single point with electric field gradients (10 atoms, 2,250 k-points): 3.6 min on 4 vCPUs (Intel Xeon).", "r²SCAN single point with electric field gradients on a coarser k-mesh as a check (10 atoms, 968 k-points): 47 s on 4 vCPUs (Intel Xeon).", "r²SCAN single point (10 atoms, 486 k-points): 26 s on 4 vCPUs (AMD EPYC).", "Together these used 19 vCPU-minutes."]}}